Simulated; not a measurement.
{"formula": "Bi2Sn2Te5", "space_group": "P-3m1", "property": "band gap", "method": {"name": "HSE06, without phonons or spin–orbit coupling, but for the values that name the coupling", "program": "dft", "known_error": "In our tests HSE06 closed several narrow gaps, of up to 0.3 eV, and an optical one of 0.75 eV. A zero can also be false where the real crystal has a lower symmetry."}, "notes": ["The calculation keeps the crystal's symmetry, so it could miss a gap that needs orbitals or charges to order, or atoms to pair."], "caution": "The crystal's structure or ground state is in some doubt; see the notes after the results.", "structure": {"cell": {"a": 4.399, "c": 18.204}, "sites": [["Bi", "2d", "1/3", "2/3", 0.1115], ["Sn", "2c", 0, 0, 0.334], ["Te", "1a", 0, 0, 0], ["Te", "2d", "1/3", "2/3", 0.4183], ["Te", "2d", "1/3", "2/3", 0.7936]], "relaxed_in": "r²SCAN+rVV10", "starting_structure": "a calculated one from the Alexandria database"}, "values": {"band_gap_eV": 0.0, "band_gap_with_spin_orbit_eV": 0.0}, "ground_state": {"method": "r²SCAN+rVV10", "program": "dft", "energy_above_hull_meV_per_atom": 27, "band_gap_eV": 0.0, "band_gap_with_spin_orbit_eV": 0.0, "magnetic_order": "none"}, "notes_on_the_results": {"notes": ["The valence and conduction bands overlap, by at least 0.10 eV.", "When HSE06 is made self-consistent with spin–orbit coupling, any gap is still under 0.05 eV.", "The remaining notes are on the crystal's structure and ground state.", "Another structure of this formula, one from OQMD in space group P-3m1 too but with its atoms arranged differently, lies 24 meV per atom below the crystal.", "The ground state's bands, in r²SCAN+rVV10, touch or overlap only slightly, and that functional can close a real gap."]}, "run_times": {"this_property": ["HSE06 single point with band energies (9 atoms, 72 k-points, bands at 6 k-points): 61 s on 16 vCPUs (AMD EPYC).", "HSE06+SOC single point with band energies (9 atoms, 72 k-points, bands at 4 k-points): 4.5 min on 32 vCPUs (AMD EPYC).", "Together these used 2.7 vCPU-hours."]}}